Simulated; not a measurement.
{"formula": "Ti4Pd4Zn", "space_group": "I4/mmm", "property": "orbital make-up of the electronic states", "method": {"name": "r²SCAN, with Löwdin's projections of the states", "program": "our DFT code", "known_error": "In our tests on 61 crystals, our DFT code and VASP agreed within 0.05 eV on a centre and 1 point on a share nine times in ten, but another choice of orbitals often changes a share by 10 to 60% of itself, and typically moves a centre by 0.1 eV, or by 0.3 for an early metal's d and 0.7 for a metal's p."}, "notes": ["Our DFT code projects the states on free atoms' orbitals, made orthogonal by Löwdin's method, and our own script averages over energy, so counts and shares are approximate.", "A shell's centre is the mean energy of the middle 80% of its filled states, over all its element's atoms, and its marks are the means around their 10% and 90% points. Its count includes its share of the bonds, so a formally empty shell has one too.", "In our tests against measurement (in arXiv:1505.05245 and arXiv:2007.11150), r²SCAN put the d states of Zn and Cd 1.6 to 3.2 eV too high.", "Energies are from the Fermi level, and states are counted down to −12 eV, or −17 for Ti 3d and Zn 3d. A shell may have gaps between its marks, so its centre is a mean and needn't be a level. Weight in a distant band can pull a mark far out, and the centre too.", "Densities of states are of both spins, and are converged to about 5%, except beside narrow peaks and in dips. Those at the Fermi level are averaged over about 0.1 eV, so beside a steep edge they take in its tail.", "The rest of the states lies in shells that aren't named, such as most elements' outer s, or in no orbital, as between the atoms. Most metals' empty p shells aren't projected on, so their neighbours' counts and shares take in part of that weight."], "values": {"filled_shells": {"Ti 3d": {"electrons_per_atom": 2.9, "centre_eV": -1.71, "lower_mark_eV": -4.5, "upper_mark_eV": -0.2}, "Pd 4d": {"electrons_per_atom": 9.3, "centre_eV": -3.74, "lower_mark_eV": -5.0, "upper_mark_eV": -2.1}, "Zn 3d": {"electrons_per_atom": 10.0, "centre_eV": -7.58, "lower_mark_eV": -7.6, "upper_mark_eV": -7.2}}, "states_at_the_fermi_level_per_eV_per_atom": 0.79, "mean_states_per_eV_per_atom_in_ranges_from_the_fermi_level": {"−1.5 to 0 eV": 0.73, "−0.3 to 0 eV": 0.87, "0 to 0.3 eV": 0.88, "0 to 1.5 eV": 1.08}, "shares_at_the_fermi_level_percent": {"Ti 3d": 67, "Pd 4d": 16, "the rest": 17}, "states_at_the_fermi_level_per_eV_per_atom_of_its_element": {"Ti 3d": 1.19, "Pd 4d": 0.28, "Zn 3d": 0.016}}, "structure": {"cell": {"a": 8.466, "c": 3.833}, "sites": [["Ti", "8i", 0.329, 0, 0], ["Pd", "8h", 0.3334, 0.3334, 0], ["Zn", "2a", 0, 0, 0]], "relaxed_in": "r²SCAN", "starting_structure": "a calculated one from the Alexandria database"}, "ground_state": {"method": "r²SCAN", "program": "our DFT code", "energy_above_hull_meV_per_atom": 90, "magnetic_order": "none"}, "notes_on_the_results": {"notes": ["Within 1.5 eV of the Fermi level the density of states, per eV and atom and averaged over about 0.1 eV, is highest (1.24) at +0.60 eV. Within 1.5 eV of the Fermi level it is lowest (0.51) at −0.80 eV."]}, "run_times": {"this_property": ["Our DFT code, r²SCAN single point with density of states (9 atoms, 10×10×10 k-mesh, 19×19×19 k-mesh for the density of states): 25 s on 16 vCPUs (AMD EPYC)."]}}